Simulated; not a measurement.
{"formula": "Sc6AgTe2", "space_group": "Pnma", "property": "magnetic ground state among collinear orders", "method": {"name": "r²SCAN", "program": "dft", "known_error": "On metals with no moment on V to Ni or in an f shell in our tests, it told rightly whether a magnet has a net moment or is an antiferromagnet in 4 of 7, gave moments to 7 of 18 that have no magnetic order, and made weak magnets' moments several times too large. Its competing phases and elements may have used any of our builds. Put on one zero, their energies agreed within 0.13 meV per atom in nine of ten, but about one magnetic run in fifty ended in another state."}, "notes": ["The moments are spins alone, and a site's is that within a sphere whose radius is about 0.4 of its atom's shortest bond.", "A label such as Sc1 counts that element's sites, in the structure's order.", "The values with spin–orbit coupling rest on a further run, with no atom moved and the spins started along c. All the others leave it out.", "The polarisation is averaged over about 0.1 eV."], "caution": "Some of these results are doubtful; see the notes after them.", "values": {"magnetic_order": "ferromagnetic", "kind_of_order_is_decided_in_this_method": false, "net_moment_μB_per_formula_unit": 0.78, "magnetisation_T": 0.043, "site_moments_μB": {"Sc1": 0.04, "Sc2": 0.04, "Sc3": 0.08, "Sc4": 0.13, "Sc5": 0.1, "Sc6": 0.06}, "spin_polarisation_at_fermi_level_percent": 0, "with_spin_orbit": {"net_spin_moment_μB_per_formula_unit": 0.31}, "without_it_on_the_same_k_points": {"net_spin_moment_μB_per_formula_unit": 0.31}, "list_of_orders": [{"order": "parallel spins", "energy_meV_per_magnetic_atom": 0}, {"order": "no moments", "energy_meV_per_magnetic_atom": 2.8}]}, "structure": {"cell": {"a": 20.354, "b": 3.868, "c": 10.778}, "sites": [["Sc", "4c", 0.0073, 0.25, 0.109], ["Sc", "4c", 0.1073, 0.25, 0.8196], ["Sc", "4c", 0.1625, 0.25, 0.5313], ["Sc", "4c", 0.2688, 0.25, 0.2433], ["Sc", "4c", 0.3628, 0.25, 0.5633], ["Sc", "4c", 0.4723, 0.25, 0.875], ["Ag", "4c", 0.4227, 0.25, 0.1367], ["Te", "4c", 0.1255, 0.25, 0.2695], ["Te", "4c", 0.234, 0.25, 0.9595]], "relaxed_in": "r²SCAN", "starting_structure": "a measured one from the Crystallography Open Database"}, "ground_state": {"method": "r²SCAN", "program": "dft", "energy_above_hull_meV_per_atom": 6}, "notes_on_the_results": {"notes": ["By their coarse meshes of k-points, the list's energies can be several meV off.", "The magnetic order is undecided, since the lowest states are too close to rank with confidence. One of them has no moments, and the values are for another. The pairs that Te bridges at over 140° are Sc–Te–Sc at 5.63 Å (143°). DFT often gives a metal weak moments that the real one lacks, so this one's may not be real.", "No state is clearly lower than this one, of those found from 11 collinear starts. The list's distances and energies, per magnetic atom, are from rougher runs with fewer k-points, on the structure relaxed from parallel spins. With the full k-points, and relaxed only where that promised a gain, the best other state lies 2.7 meV per magnetic atom higher. One rougher run, whose opposed spins are slight within the atomic spheres, ended 0.9 meV per magnetic atom above parallel spins, and isn't counted among the other states. The atoms that count as magnetic here are half of the Sc.", "Its states at the Fermi level have no value with spin–orbit coupling, since the ground state and the further runs with it and without it don't all have the same net moment, which may or may not be the coupling's doing."]}}